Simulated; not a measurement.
{"material": "amorphous SiO₂/largely crystalline HfO₂ with an oxide layer of 50% Lu and 50% Yb", "family": "dipole layers between amorphous silica and largely crystalline hafnia", "design": {"dopant": "Lu", "codopant": "Yb", "share": 50}, "added_cations_1e14_per_cm2": {"Lu": 3.63, "Yb": 3.63}, "method": "Learned potentials made this structure. NEP89 quenched the two films, and PET-MAD relaxed them, and then, with every mass set to 25 u, melted the middle of the stack at 5000 K, held it at 3200 K for 4.5 ps, cooled it to 1400 K in 9 ps and then to 100 K, and relaxed it. r²SCAN in VASP at 420 eV (PAW, Γ point, dipole correction) then relaxed it for up to 12 steps, towards 0.12 eV/Å. Atoms tagged 0 stayed where the potentials put them, and those tagged 2 moved as one body. A threshold shift is the vacuum step of a blank, which is the same stack with a layer of HfO₂, less this stack's. The learned potential is poor for open 4f shells, so it melted Lu in place of Yb, and only the DFT relaxation tells the two apart. There Yb is trivalent, with its 4f electrons held in the core, so their levels are left out of the gap. Our DFT code has no PAW file of Eu, Gd or Yb with 4f in the core, so VASP calculated these cells. The undoped ones are our DFT code's.", "check_against_measurements": "This method missed its check: for six elements, differences between mean shifts were 0.32 V off, where 0.25 was allowed and predicting no change gives 0.44. That supports a large change's direction, and not its size. The other quantities are unchecked. No measured shift was compared for Lu. No measured shift was compared for Yb.", "limits": "There is no silicon channel, gate metal or fixed charge, and the layer was put at the interface by hand. The potentials have no explicit long-range electrostatics. PET-MAD's energies favour large dipoles more than r²SCAN's do, so it probably exaggerates differences between layers. The slab's free faces can set its gap. The melt's height is fixed by an assumed volume for each oxide, which the added thickness mostly repeats.", "note": "This is one small glass. Its step scatters from glass to glass by 0.6 to 1.2 V, depending on the layer, so only the mean of many is a prediction. A state's shares are of its weight inside VASP's PAW spheres, and another division would give other shares.", "zero_of_the_shifts": "The blank only adds HfO₂ to HfO₂, which should shift nothing, yet its vacuum step lies 0.26 ± 0.05 V from that of the stack with no layer, for an unknown cause. So the zero of these shifts is unsure by about that much, and those from the blank were mostly more negative than the measured ones.", "threshold_shift_of_all_cells_V": {"mean": -0.288, "standard_error": 0.083, "cells": 128, "mean_from_the_stack_with_no_layer": -0.023}, "r2SCAN": {"vacuum_step_hafnia_less_silica_eV": -1.624, "slab_gap_eV": 4.025, "highest_filled_state_shares": {"O": 0.84, "Si": 0.0, "Hf": 0.04, "Yb": 0.12, "Lu": 0.0}, "lowest_empty_state_shares": {"O": 0.13, "Si": 0.0, "Hf": 0.86, "Yb": 0.01, "Lu": 0.0}, "threshold_shift_V": 0.053, "largest_force_left_eV_per_angstrom": 0.223, "dopants": {"Lu": {"effective_coordination_number": 4.97, "oxygen_bond_angstrom": 2.177, "share_of_its_oxygens_on_Si": 0.44, "share_of_its_oxygens_on_Hf": 0.56}, "Yb": {"effective_coordination_number": 5.0, "oxygen_bond_angstrom": 2.175, "share_of_its_oxygens_on_Si": 0.38, "share_of_its_oxygens_on_Hf": 0.62}}, "Si_O_Si_bridges": 43, "oxygens_on_one_Si": 10, "O_O_bonds": 0}, "structure_from_the_learned_potentials": {"cell_angstrom": [10.5, 10.5, 29.0], "elements": "O Si Si O O Si Si O O Si O O O O O O Si Si O O O O O Si O O O O O Si O O Si Si Si O O O O O Si O Si O O Si O Si O O O O O O Si Si Si O Si O Si O O O O O Si Si Si O O O O O O O Hf O O Hf Hf O Hf O Hf O O Hf O O O Hf O O Hf O Hf O O Hf O O O O Hf O O O Hf Hf O O O Hf O Hf O Hf O O O Hf O Hf O Hf O O O Hf O O Hf O O Hf O Hf O O O Hf O O O Yb O Yb O Yb O O Yb O O Lu O O Lu Lu Lu O O O", "tags": "01110110100100100000110011110000010110001101001101000110001101001101100012212112121121211212222111121122221221122221211121122112121112212211212211111111111111111111", "positions_angstrom": [[3.617, 1.126, 7.427], [0.172, 9.664, 13.539], [6.768, 1.574, 11.17], [7.153, 2.475, 12.489], [2.63, 7.328, 5.6], [7.03, 6.664, 11.832], [0.211, 1.275, 11.659], [6.095, 4.151, 5.838], [6.387, 1.158, 15.176], [1.507, 3.139, 6.223], [9.418, 0.23, 6.054], [2.057, 8.301, 10.119], [2.141, 4.634, 5.984], [0.182, 6.115, 6.046], [6.038, 2.683, 10.184], [10.441, 2.784, 5.891], [6.279, 2.517, 6.028], [1.749, 6.162, 6.376], [7.219, 9.412, 6.906], [8.988, 1.961, 7.977], [3.44, 4.789, 13.613], [6.207, 0.189, 11.892], [2.459, 2.173, 5.326], [8.832, 9.543, 7.007], [8.164, 6.968, 10.75], [4.689, 8.668, 11.173], [9.349, 4.614, 10.781], [0.152, 6.836, 10.906], [9.32, 8.074, 6.611], [2.61, 7.685, 8.696], [4.846, 8.746, 6.367], [6.202, 2.205, 7.627], [6.778, 5.261, 6.828], [5.627, 9.235, 12.426], [9.443, 6.507, 6.982], [0.014, 1.33, 10.051], [4.28, 2.384, 12.252], [1.699, 2.822, 7.818], [9.465, 6.393, 8.614], [7.808, 2.2, 5.576], [1.422, 7.588, 11.438], [5.695, 6.33, 10.905], [3.26, 8.761, 6.144], [6.793, 8.084, 12.58], [5.09, 1.649, 5.311], [9.194, 1.832, 6.352], [2.98, 1.688, 9.943], [2.233, 4.945, 12.526], [9.324, 9.931, 8.506], [7.267, 5.38, 12.791], [3.969, 6.852, 9.01], [2.619, 8.9, 7.622], [6.53, 4.688, 8.328], [1.037, 8.328, 12.908], [2.933, 2.359, 11.423], [3.077, 2.262, 8.454], [6.088, 8.315, 7.273], [6.265, 6.781, 6.783], [9.406, 6.094, 10.196], [9.741, 2.179, 12.557], [3.602, 1.123, 5.796], [2.36, 3.912, 11.301], [8.343, 5.433, 6.483], [1.749, 6.509, 7.984], [7.971, 0.988, 10.256], [10.32, 10.264, 12.078], [5.746, 3.326, 8.705], [9.196, 0.919, 9.201], [5.078, 7.557, 10.017], [5.972, 8.356, 8.906], [3.092, 10.142, 5.294], [4.138, 3.494, 8.554], [3.545, 2.584, 16.492], [0.312, 7.94, 21.683], [0.361, 9.691, 23.638], [6.789, 9.839, 19.957], [1.727, 9.689, 22.163], [1.669, 4.852, 18.618], [4.25, 2.936, 19.804], [6.976, 2.683, 22.181], [5.811, 8.109, 19.069], [5.565, 0.938, 21.693], [4.936, 8.673, 15.885], [1.458, 2.665, 20.044], [9.568, 4.434, 23.273], [8.929, 2.962, 14.976], [8.42, 9.687, 23.703], [5.898, 4.205, 19.349], [8.627, 0.82, 17.039], [8.087, 4.432, 21.895], [1.522, 7.605, 18.585], [6.976, 6.184, 22.181], [3.163, 9.688, 23.697], [8.422, 6.187, 23.703], [1.727, 2.688, 22.16], [0.466, 7.666, 15.765], [10.338, 8.209, 19.608], [5.607, 3.92, 15.097], [1.449, 9.674, 20.061], [6.979, 9.685, 22.177], [4.26, 9.45, 19.731], [0.83, 2.291, 17.398], [5.606, 2.683, 23.654], [5.56, 4.432, 21.695], [1.726, 6.19, 22.163], [2.842, 7.94, 21.879], [6.41, 6.17, 19.727], [8.09, 7.935, 21.89], [9.566, 7.936, 23.273], [4.75, 0.924, 19.756], [3.971, 7.074, 15.233], [5.562, 7.928, 21.694], [8.42, 2.682, 23.706], [9.568, 0.936, 23.272], [5.607, 6.181, 23.654], [7.835, 0.899, 18.958], [0.31, 4.438, 21.681], [0.598, 0.944, 19.229], [7.183, 3.288, 17.605], [10.106, 6.273, 19.819], [0.363, 2.689, 23.639], [9.201, 2.895, 16.926], [6.843, 2.501, 20.089], [4.309, 4.437, 23.275], [5.605, 9.685, 23.644], [5.693, 2.396, 16.441], [9.688, 4.727, 17.497], [2.844, 0.937, 21.877], [3.501, 9.864, 16.519], [4.309, 7.936, 23.275], [0.792, 5.068, 13.277], [0.948, 10.144, 17.526], [2.769, 9.171, 18.379], [2.84, 4.441, 21.879], [0.362, 6.187, 23.639], [0.517, 6.264, 17.37], [0.315, 0.943, 21.681], [4.31, 0.936, 23.274], [1.837, 5.441, 16.044], [9.391, 2.265, 19.153], [8.093, 0.935, 21.886], [2.762, 3.219, 18.408], [3.164, 2.688, 23.69], [3.163, 6.19, 23.694], [4.21, 7.747, 17.898], [9.7, 9.341, 16.498], [1.735, 1.536, 12.137], [10.35, 4.234, 19.61], [4.583, 4.465, 17.871], [5.495, 3.916, 13.032], [6.486, 8.576, 17.213], [9.426, 10.144, 19.422], [1.886, 6.889, 14.506], [5.043, 9.33, 13.927], [2.884, 0.963, 18.693], [8.139, 1.196, 14.062], [1.133, 10.426, 14.575], [5.815, 1.027, 18.099], [3.917, 5.027, 15.865], [9.28, 4.193, 12.826], [2.094, 0.937, 16.152], [2.508, 6.525, 12.044], [9.221, 9.69, 14.326], [9.455, 7.792, 17.852]]}, "structure_after_r2SCAN": {"cell_angstrom": [10.5, 10.5, 29.0], "elements": "O Si Si O O Si Si O O Si O O O O O O Si Si O O O O O Si O O O O O Si O O Si Si Si O O O O O Si O Si O O Si O Si O O O O O O Si Si Si O Si O Si O O O O O Si Si Si O O O O O O O Hf O O Hf Hf O Hf O Hf O O Hf O O O Hf O O Hf O Hf O O Hf O O O O Hf O O O Hf Hf O O O Hf O Hf O Hf O O O Hf O Hf O Hf O O O Hf O O Hf O O Hf O Hf O O O Hf O O O Yb O Yb O Yb O O Yb O O Lu O O Lu Lu Lu O O O", "tags": "01110110100100100000110011110000010110001101001101000110001101001101100012212112121121211212222111121122221221122221211121122112121112212211212211111111111111111111", "positions_angstrom": [[3.617, 1.126, 7.427], [0.096, 9.51, 13.324], [6.787, 1.548, 11.123], [7.206, 2.445, 12.434], [2.63, 7.328, 5.6], [7.1, 6.637, 11.814], [0.27, 1.18, 11.574], [6.095, 4.151, 5.838], [6.346, 1.066, 14.95], [1.507, 3.139, 6.223], [9.418, 0.23, 6.054], [2.017, 8.276, 10.105], [2.141, 4.634, 5.984], [0.182, 6.115, 6.046], [6.044, 2.686, 10.182], [10.441, 2.784, 5.891], [6.279, 2.517, 6.028], [1.749, 6.162, 6.376], [7.219, 9.412, 6.906], [8.988, 1.961, 7.977], [3.435, 4.656, 13.501], [6.25, 0.148, 11.827], [2.459, 2.173, 5.326], [8.832, 9.543, 7.007], [8.349, 6.946, 10.86], [4.674, 8.625, 11.145], [9.198, 4.454, 10.684], [0.334, 6.445, 10.74], [9.32, 8.074, 6.611], [2.61, 7.685, 8.696], [4.846, 8.746, 6.367], [6.202, 2.205, 7.627], [6.778, 5.261, 6.828], [5.636, 9.21, 12.358], [9.443, 6.507, 6.982], [0.072, 1.348, 9.977], [4.332, 2.255, 12.213], [1.699, 2.822, 7.818], [9.465, 6.393, 8.614], [7.808, 2.2, 5.576], [1.409, 7.417, 11.333], [5.805, 6.313, 10.825], [3.26, 8.761, 6.144], [6.796, 8.058, 12.539], [5.09, 1.649, 5.311], [9.194, 1.832, 6.352], [3.042, 1.582, 9.9], [2.226, 4.81, 12.418], [9.324, 9.931, 8.506], [7.285, 5.332, 12.754], [3.969, 6.852, 9.01], [2.619, 8.9, 7.622], [6.53, 4.688, 8.328], [0.894, 8.133, 12.748], [2.987, 2.233, 11.382], [3.077, 2.262, 8.454], [6.088, 8.315, 7.273], [6.265, 6.781, 6.783], [9.42, 5.939, 10.153], [9.786, 2.027, 12.505], [3.602, 1.123, 5.796], [2.419, 3.783, 11.199], [8.343, 5.433, 6.483], [1.749, 6.509, 7.984], [8.006, 0.991, 10.231], [10.371, 10.137, 11.856], [5.746, 3.326, 8.705], [9.227, 0.92, 9.182], [5.099, 7.53, 9.996], [5.972, 8.356, 8.906], [3.092, 10.142, 5.294], [4.138, 3.494, 8.554], [3.535, 2.429, 16.236], [0.319, 7.788, 21.342], [0.368, 9.54, 23.297], [6.806, 9.681, 19.662], [1.734, 9.538, 21.822], [1.689, 4.692, 18.316], [4.25, 2.785, 19.514], [6.982, 2.531, 21.84], [5.79, 7.969, 18.846], [5.571, 0.786, 21.352], [4.953, 8.562, 15.718], [1.462, 2.51, 19.734], [9.574, 4.282, 22.932], [8.866, 2.897, 14.765], [8.426, 9.536, 23.362], [5.902, 4.051, 19.074], [8.62, 0.699, 16.716], [8.094, 4.281, 21.554], [1.529, 7.487, 18.276], [6.982, 6.032, 21.84], [3.169, 9.536, 23.356], [8.428, 6.035, 23.362], [1.733, 2.537, 21.819], [0.454, 7.546, 15.527], [10.355, 8.074, 19.295], [5.615, 3.857, 14.936], [1.447, 9.539, 19.755], [6.986, 9.533, 21.836], [4.259, 9.329, 19.455], [0.815, 2.148, 17.122], [5.612, 2.531, 23.313], [5.567, 4.281, 21.354], [1.732, 6.038, 21.822], [2.848, 7.788, 21.538], [6.415, 6.012, 19.47], [8.097, 7.783, 21.549], [9.572, 7.784, 22.932], [4.73, 0.796, 19.453], [4.042, 6.968, 15.012], [5.568, 7.777, 21.353], [8.427, 2.531, 23.366], [9.574, 0.785, 22.931], [5.613, 6.03, 23.313], [7.827, 0.738, 18.649], [0.317, 4.287, 21.34], [0.583, 0.8, 18.93], [7.175, 3.155, 17.36], [10.195, 6.122, 19.474], [0.37, 2.537, 23.298], [9.176, 2.772, 16.683], [6.837, 2.337, 19.781], [4.315, 4.285, 22.934], [5.612, 9.534, 23.303], [5.661, 2.294, 16.207], [9.705, 4.584, 17.209], [2.851, 0.786, 21.536], [3.459, 9.716, 16.261], [4.316, 7.784, 22.934], [0.765, 4.889, 13.115], [0.948, 10.008, 17.257], [2.77, 9.048, 18.11], [2.847, 4.29, 21.538], [0.368, 6.035, 23.298], [0.515, 6.131, 17.111], [0.322, 0.791, 21.34], [4.317, 0.784, 22.933], [1.878, 5.378, 15.805], [9.371, 2.109, 18.861], [8.099, 0.784, 21.546], [2.77, 3.061, 18.121], [3.17, 2.537, 23.349], [3.17, 6.038, 23.353], [4.212, 7.611, 17.654], [9.708, 9.196, 16.235], [1.787, 1.411, 12.092], [10.383, 4.071, 19.294], [4.59, 4.312, 17.616], [5.52, 3.862, 12.894], [6.498, 8.474, 17.026], [9.423, 9.993, 19.083], [1.953, 6.845, 14.321], [5.007, 9.316, 13.827], [2.88, 0.821, 18.387], [8.124, 1.084, 13.943], [1.046, 10.259, 14.386], [5.81, 0.889, 17.814], [3.94, 4.955, 15.68], [9.236, 4.025, 12.735], [2.072, 0.794, 15.899], [2.536, 6.417, 11.992], [9.146, 9.548, 14.086], [9.454, 7.633, 17.575]]}, "run_times": ["melt and quench of 2 cells with the learned potential PET-MAD, 64 runs (164 atoms): 2,031 to 5,452 s each on 4 vCPUs (AMD EPYC, Intel Xeon).", "r²SCAN relaxation in VASP, 128 runs (164 atoms): 2,058 to 8,592 s each on 16 vCPUs (AMD EPYC, Intel Xeon).", "HSE06 single point in VASP, 4 runs (164 atoms): 1,301 to 2,022 s each on 16 vCPUs (AMD EPYC, Intel Xeon)."]}